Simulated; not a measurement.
{"material": "amorphous Al₅₈Si₄₂ oxynitride with 18% N", "nominal_atomic_percent": {"Al": 22.58, "N": 10.99, "O": 50.08, "Si": 16.35}, "how_its_cells_were_made": "The learned potential PET-MAD-S 1.6 cooled 6 melts of about 101 atoms (starting temperature 3500 to 4200 K) at 78 to 92 K/ps, with its pressure corrected to DFT's, to 45% of their starting temperature, and then to 300 K in a few ps. VASP, in r²SCAN+rVV10 without spin, then relaxed each glass's atoms and volume at 0 K. Springs kept the hot anions from pairing. So fast a quench leaves more disorder than a real glass has, and the composition may really crystallise or unmix.", "cell": "Number 5 of 6. One cell's values scatter about the glass's.", "atoms_in_the_cell": {"Al": 22, "N": 12, "O": 49, "Si": 17}, "structure": {"method": "A learned potential's quench, last relaxed in r²SCAN+rVV10 by our DFT code.", "cubic_cell_side_angstrom": 10.623, "positions_angstrom": {"Al": [[8.16, 5.06, 9.61], [1.3, 2.04, 2.98], [9.81, 3.78, 3.88], [4.64, 7.34, 7.54], [3.88, 9.01, 1.43], [2.8, 4.04, 8.92], [5.01, 1.21, 1.86], [7.69, 6.53, 6.92], [6.16, 1.75, 7.52], [3.22, 7.98, 5.05], [6.86, 9.53, 7.23], [0.14, 0.78, 0.48], [9.18, 0.91, 7.11], [0.04, 5.24, 7.68], [6.33, 2.45, 10.54], [6.02, 10.09, 10.61], [0.48, 2.43, 8.43], [5.39, 4.58, 6.9], [8.21, 8.26, 9.24], [0.8, 6.15, 4.73], [1.2, 9.45, 2.44], [8.1, 5.92, 3.54]], "N": [[2.89, 9.2, 3.04], [6.95, 9.4, 5.26], [3.3, 9.78, 5.56], [8.06, 7.15, 2.14], [8.8, 5.17, 7.58], [9.12, 1.58, 0.81], [6.72, 3.35, 7.01], [5.55, 6.0, 1.0], [6.61, 0.91, 1.01], [4.18, 0.04, 0.43], [5.05, 3.08, 1.24], [3.09, 2.48, 9.89]], "O": [[1.53, 2.35, 6.97], [8.0, 8.16, 7.45], [4.92, 7.58, 5.54], [2.8, 3.69, 4.87], [9.33, 0.22, 5.57], [7.88, 6.72, 9.85], [7.06, 3.77, 9.85], [4.72, 0.51, 3.38], [8.57, 9.68, 1.33], [10.36, 3.28, 2.26], [3.25, 7.5, 0.87], [8.6, 3.8, 5.11], [5.0, 4.99, 5.26], [4.98, 0.98, 6.56], [0.57, 6.8, 8.05], [0.77, 4.82, 6.01], [6.04, 6.18, 7.4], [5.47, 1.48, 9.23], [7.0, 4.66, 2.85], [1.24, 9.25, 7.72], [3.3, 0.18, 8.34], [4.29, 6.91, 9.21], [0.43, 2.39, 10.3], [4.19, 4.81, 2.87], [0.49, 2.79, 4.49], [2.61, 6.26, 4.38], [3.25, 4.88, 10.61], [2.93, 7.41, 6.87], [2.28, 1.13, 4.07], [10.46, 0.67, 8.33], [1.14, 10.26, 10.29], [8.03, 0.65, 3.35], [9.44, 2.66, 7.39], [7.51, 0.57, 7.51], [0.7, 0.51, 2.14], [7.48, 6.7, 5.07], [3.89, 4.38, 7.7], [0.83, 7.7, 5.53], [9.95, 5.59, 3.82], [9.47, 4.46, 0.0], [6.93, 9.45, 9.31], [2.38, 2.91, 1.89], [9.74, 8.98, 9.37], [1.03, 4.16, 8.63], [5.77, 7.58, 3.25], [9.2, 8.99, 3.78], [5.73, 8.69, 1.08], [5.1, 9.14, 7.52], [0.11, 8.23, 1.95]], "Si": [[8.32, 10.14, 4.54], [3.37, 3.32, 0.73], [3.7, 4.95, 4.39], [6.41, 7.32, 1.74], [3.35, 10.58, 4.07], [5.58, 4.62, 2.04], [6.29, 7.93, 4.75], [4.11, 6.4, 0.07], [1.5, 3.29, 5.7], [1.36, 7.79, 7.09], [9.15, 8.44, 2.24], [3.83, 0.99, 9.63], [8.11, 0.6, 1.71], [0.37, 9.82, 8.94], [9.87, 3.1, 0.67], [4.07, 10.35, 6.94], [8.31, 3.72, 6.72]]}}, "density": {"method": "The volume that VASP's r²SCAN+rVV10 gave after the learned potential's quench.", "known_error": "It was 4% from the measured density (root mean square) in 45 oxide glasses and dense films.", "g_per_cm3": 2.8}, "thermal_conductivity": {"method": "Calculated by the harmonic theory of Allen and Feldman, in r²SCAN+rVV10 without spin, by our plane-wave PAW DFT code. That relaxed the cell's atoms again at its volume, to 0.003 eV/Å, and found its force constants by perturbation theory, at 500 eV and Γ. They were interpolated to 4×4×4 wavevectors, with the long-ranged forces of the Born charges. A mode's diffusivity sums its couplings to the others by the heat flux, and we gave that sum's delta function a Gaussian's standard deviation of 1.6 meV, which is four spacings of the lower half of the modes. The modes have Bose–Einstein statistics, and the structure is frozen at every temperature. Anharmonicity, the long free paths of sound waves, any electrons' heat and a film's interfaces are left out.", "known_error": "It usually reads low, and it failed its check on films. For about 55 bulk oxide glasses at room temperature, it gave a median 0.8 of the measured value, and 0.65 to 1.1 for eight in ten. About a quarter of those were measured as diffusivities, which we multiplied by our own heat capacities. For 19 oxide and nitride films the median was 0.8 too, but that range was 0.5 to 1.6, and it predicted the changes between one laboratory's films no better than assuming none. In–Zn and In–Ga–Zn oxides read 0.45 to 0.75, and no oxide of Hf or Zr could be checked. Other temperatures are nearly unchecked, and the cold values can be much lower still, as Si₃N₄'s was at 100 K.", "at_300_k_w_per_m_k": 1.07, "along_x_y_and_z_at_300_k_w_per_m_k": [0.955, 1.15, 1.1], "by_temperature_w_per_m_k": {"100 K": 0.447, "150 K": 0.674, "200 K": 0.845, "250 K": 0.973, "300 K": 1.07, "400 K": 1.2, "500 K": 1.27, "600 K": 1.32}}, "dielectric_response": {"method": "Perturbation theory in r²SCAN+rVV10 by our DFT code, on a shifted 2×2×2 mesh, with the ions' part from the harmonic modes at Γ. One soft mode can dominate that part in a cell.", "known_error": "These weren't themselves checked against measurements. In 356 oxide cells both constants were a median 2% above those of a method in VASP, whose static constant erred by about 25% against measured oxides. That one was 1.6 to 1.8 times too high for five of nine films with much La or Zr, and only 0.4 to 0.6 of the four highest measured constants, those of Nb₂O₅, SrTa₂O₆, LaLuO₃ and a bismuth borate.", "electronic_dielectric_constant": 2.82, "static_dielectric_constant": 7.08, "mean_born_charges_e": {"Al": 2.73, "N": -2.11, "O": -1.8, "Si": 3.14}}, "run_times": ["r²SCAN+rVV10 relaxation, perturbation theory with a field and Allen–Feldman sums in our DFT code (100 atoms): 381 s on 16 vCPUs (AMD EPYC)."]}